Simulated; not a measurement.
{"defect": "interstitial C", "place": "2.3 Å into the 4H-SiC from interface 2, 4H-SiC(11-20) under nitrided SiO₂", "stack": "nitrided SiO₂ on 4H-SiC(11-20)", "series": ["interstitial C in a stack of nitrided SiO₂ on 4H-SiC(11-20), by its depth at interface 2, 4H-SiC(11-20) under nitrided SiO₂"], "model": "The clean cell has 251 atoms and is 10.7 × 10.1 Å in the plane. It repeats 15 Å of 4H-SiC and 12 Å of amorphous SiO₂, with no vacuum. In the plane the 4H-SiC has r²SCAN's lattice constant (a = 3.078 Å). The film is one small, fully bonded network of about 2.3 g/cm³, which stands in for the glass. Each face has seven Si–O and one C–Si bonds to the film, with six threefold N atoms in place of C. The cell is one of 48 networks that were annealed by switching bonds under a model of springs, with four H atoms on chosen sorts of site. The learned potential PET-MAD relaxed the lowest, and r²SCAN chose among eight for a low energy, a clean gap, a small field in the channel and a usual density. The cell was aged until 47 anneals and pushes with PET-MAD proposed nothing that r²SCAN put 0.01 eV lower. r²SCAN then relaxed its atoms and its period. A real interface has many local structures, and this is only one.", "method": "Plane-wave PAW DFT in our DFT code, with waves that fade out about a cutoff of 510 eV and end at 561, the one k-point (¼, ¼, ¼) and 0.01 eV of Gaussian smearing. The meta-GGA r²SCAN and the screened hybrid HSE06 each relaxed all the atoms, at a fixed lattice. The learned potential PET-MAD, which knows no charge, relaxed 93 starts near this site and proposed 32 forms. Rough neutral single points, and then the relaxed states' orbitals, suggested which charges could be stable with the Fermi level between about -0.2 and 3.4 eV on HSE06's scale below. No charge past ±4 was tried, nor past ±2 in a cell that differs from the clean one only by an O atom or an added H. r²SCAN relaxed the likeliest forms, and some that were built by rule, with the charge +4, +3, +2, +1, 0, −1 or −2. In each charge that it held, it also relaxed any new form among the lowest two that another learned potential found from those forms and 32 or more distortions. That search had two rounds, whose starts and forms are counted together, repeats included. The second had more and other distortions, and handed up to twice as many forms to r²SCAN. HSE06 relaxed the lowest of them and further starts, with the charge +2, +1, 0, −1 or −2. Each charge's lowest state was then solved again, in every functional, with a free spin and a search for lower electronic states. A charge counts only if it stays at the defect. Its periodic images are removed by this study's own solution of Komsa and Pasquarello's model, with a Gaussian charge and a fitted dipole between layers of calculated permittivity, lined up at the far atoms. As a check, HSE06 relaxed each state again in a cell of twice the area, without that search. A layer's band edges are calculated apart, in the same functional on a k-mesh, and lined up by the potential at its inner atoms. They are the bulk material's, and lack a thin layer's confinement, though a monolayer's are those of the lone sheet. A crystal's have r²SCAN's shift from spin–orbit coupling, which nothing else has, and a glass's lie in the tails of its bands. No energy has vibrations or temperature.", "known_errors": "Against 10 measured levels of dangling bonds at Si and SiC under SiO₂, HSE06 was 0.58 eV off on average (28% of the gap). That failed our check, as it did no better between like cases than predicting no change. On Si its +1/0 levels were on average 0.31 eV too low (28%), and its 0/−1 levels 0.13 eV too high (12%). On SiC those of a C adatom over a second-layer C, which may not be the measured centre, were 2.01 eV too high (62%). On the hollow site, which was tried afterwards, its +1/0 level was 0.43 eV too low (13%), and its 0/−1 level 0.92 eV too high (28%). Against 46 measured levels of main-group defects in bulk crystals, placed in the middle of such stacks' channels, HSE06 gave a value for 43, and was 0.13 eV off on average (7% of the gap). That missed our marks, but beat predicting no change between like cases. Against 24 measured levels of transition metals placed likewise, HSE06 was 0.18 eV off on average (13% of the gap). That passed our check. Against 9 measured levels in insulators, which are less surely assigned, HSE06 gave a value for 7, and was 0.54 eV off on average (8% of the insulator's calculated gap), mostly too low. That missed our marks, but beat predicting no change between like cases. Against 36 measured valence offsets at insulators, HSE06 was 0.73 eV off on average (36% of their size), mostly too low. That missed our marks, but beat predicting no change between like cases. HSE06's isotropic hyperfine couplings were a median of 22% from 9 measured ones. That missed our marks, but beat predicting no change between like cases. A 4×4 k-mesh moved r²SCAN's formation energies of seven defects by up to 0.03 eV (about 1%) in a stack on Si that is 12 Å wide, and a Si vacancy's by 0.18 eV (about 5%) in one of 11 Å. The search for forms had one round unless the method says two, and it can miss a lower one, above all in a glass. After one round, a harder search put some charge over 0.1 eV lower in r²SCAN in 18 of 70 random defects, by 0.55 eV on average (19% of those formation energies) and up to 1.3. After two, a third round did so in 8 of 50 others, by 0.47 eV on average (23% of those formation energies) and up to 1.0. A state with fewer than two unpaired electrons had our DFT code's light search for lower electronic states, and its standard one lowered none of 180 such states. In 139 defects, VASP's r²SCAN levels on the same structures differed by 0.02 eV on average (0.8% of the first layer's HSE06 gap).", "notes": ["In charge +2 the atoms ended in different forms in HSE06 and r²SCAN, so part of their difference is one of structure.", "In HSE06's charge −1 the added atom has displaced one of the stack's own, which leaves C22 as the interstitial. ", "In HSE06's charge +1 and 0 the added atom has pushed one of the stack's own over 2 Å away. The place given is the added atom's, and the trap may lie several Å from it.", "In charge +2 it lies 1.1 Å into the 4H-SiC from interface 2, 4H-SiC(11-20) under nitrided SiO₂.", "In charge −1 it lies 0.7 Å into the 4H-SiC from interface 2, 4H-SiC(11-20) under nitrided SiO₂.", "At a level outside the gap of 4H-SiC, one of the two charges would in time give its carrier to those bands. It stays at the defect here, since this thin cell's gap is wider or its own atoms hold it."], "conventions": "Edges, levels and orbitals count from each functional's own valence edge of 4H-SiC, where that layer comes nearest to the defect. A formation energy has the Fermi level there, and exchanges atoms with graphite. A solid element has its r²SCAN structure, a dense k-mesh, and no spin unless it's Cr, Mn, Fe, Co or Ni. Atoms keep their numbers in the clean stack. The near atoms' places count from the defect's centre, with z across the layers. Each is at its periodic image nearest that, so a bond may cross the cell's edge. An IAO charge is an atom's charge in our DFT code's intrinsic atomic orbitals. A distortion includes any shift of whole layers against each other, which so small a cell can exaggerate.", "band_edges_eV": {"HSE06": {"4H-SiC": {"valence": 0.0, "conduction": 3.13}, "amorphous SiO₂": {"valence": -2.6, "conduction": 4.88}}, "HISS": {"4H-SiC": {"valence": 0.0, "conduction": 3.67}, "amorphous SiO₂": {"valence": -2.97, "conduction": 5.57}}, "TASK": {"4H-SiC": {"valence": 0.0, "conduction": 2.96}, "amorphous SiO₂": {"valence": -2.42, "conduction": 6.07}}, "r²SCAN": {"4H-SiC": {"valence": 0.0, "conduction": 2.6}, "amorphous SiO₂": {"valence": -2.16, "conduction": 4.2}}, "G₀W₀ from HSE06, in the bulk crystal, on HSE06's scale, with no like correction to the defect's levels": {"known_error": "G₀W₀'s edges aren't shown to be better than the hybrids'. It has no vertex terms or vibrations, its gap of Si is 1.41 eV, or 26% over the 1.12 measured at room temperature, and a start from r²SCAN made seven crystals' gaps 6 to 15% narrower.", "4H-SiC": {"valence": -0.68, "conduction": 3.01}}}, "lowest held charges as the Fermi level rises through the gap of 4H-SiC": {"HSE06": ["+1", "0", "−1"], "HISS": ["+1", "0", "−1"], "TASK": ["+1", "0", "−1"], "r²SCAN": ["+1", "0", "−1"]}, "charge_transition_levels": [{"charges": "+2/+1", "eV": {"HSE06": -0.24, "HISS": -0.14, "TASK": -0.98, "r²SCAN": -0.57}, "against 4H-SiC": {"under the valence edge": ["HSE06", "HISS", "TASK", "r²SCAN"]}, "in_HSE06": {"both_charges_can_be_the_lowest": true, "mass_weighted_distortion_angstrom_root_u": 17.9, "note": "The two charges differ in their bonds, so the distortion and any relaxation energy include that rebonding, which may have a barrier.", "from the edges of 4H-SiC, eV": {"over_valence": -0.24, "under_conduction": 3.38}, "from the edges of amorphous SiO₂, eV": {"over_valence": 2.36, "under_conduction": 5.12}, "at the fixed atoms of charge +2": {"vertical_level_eV": 1.83, "relaxation_energy_eV": 2.07}, "eV in a cell of twice the area": -0.36}}, {"charges": "+1/0", "eV": {"HSE06": 1.09, "HISS": 1.33, "TASK": 0.89, "r²SCAN": 0.8}, "against 4H-SiC": {"in the gap": ["HSE06", "HISS", "TASK", "r²SCAN"]}, "in_HSE06": {"both_charges_can_be_the_lowest": true, "mass_weighted_distortion_angstrom_root_u": 6.6, "note": "The two charges differ in their bonds, so the distortion and any relaxation energy include that rebonding, which may have a barrier.", "from the edges of 4H-SiC, eV": {"over_valence": 1.09, "under_conduction": 2.04}, "from the edges of amorphous SiO₂, eV": {"over_valence": 3.69, "under_conduction": 3.78}, "at the fixed atoms of charge +1": {"vertical_level_eV": 1.82, "relaxation_energy_eV": 0.72}, "at the fixed atoms of charge 0": {"vertical_level_eV": 0.28, "relaxation_energy_eV": 0.82}, "eV in a cell of twice the area": 1.11}}, {"charges": "0/−1", "eV": {"HSE06": 3.05, "HISS": 3.44, "TASK": 2.75, "r²SCAN": 2.53}, "against 4H-SiC": {"in the gap": ["HSE06", "HISS", "TASK", "r²SCAN"]}, "in_HSE06": {"both_charges_can_be_the_lowest": true, "mass_weighted_distortion_angstrom_root_u": 6.2, "note": "The two charges differ in their bonds, so the distortion and any relaxation energy include that rebonding, which may have a barrier.", "from the edges of 4H-SiC, eV": {"over_valence": 3.05, "under_conduction": 0.08}, "from the edges of amorphous SiO₂, eV": {"over_valence": 5.65, "under_conduction": 1.83}, "at the fixed atoms of charge 0": {"vertical_level_eV": 3.61}, "at the fixed atoms of charge −1": {"vertical_level_eV": 2.36, "relaxation_energy_eV": 0.69}, "eV in a cell of twice the area": 3.02}}], "U = E(q+1) + E(q−1) − 2E(q), in eV, by q": {"+1": {"HSE06": 1.33, "HISS": 1.47, "TASK": 1.87, "r²SCAN": 1.36}, "0": {"HSE06": 1.96, "HISS": 2.11, "TASK": 1.86, "r²SCAN": 1.73}}, "charge_states": [{"charge": "+2", "formation_energy_eV": {"HSE06": 3.44, "HISS": 3.16, "r²SCAN": 4.07}, "in_HSE06": {"net_spin_moment_mu_B": 0, "atoms": [{"atom": "C252", "bonds_angstrom": {"N4": 1.326, "C22": 1.496, "Si3": 1.829}, "bond_angles_degrees": [108.6, 123.1, 127.7], "iao_charge": -0.06}, {"atom": "Si3", "bonds_angstrom": {"O213": 1.601, "N10": 1.671, "C252": 1.829, "O226": 1.872}, "bond_angles_degrees": [97.6, 99.7, 101.1, 106.0, 119.2, 126.5], "iao_charge": 1.57, "iao_charge_in_the_clean_stack": 1.47}, {"atom": "N4", "bonds_angstrom": {"C252": 1.326, "Si25": 1.751, "Si13": 1.83}, "bond_angles_degrees": [115.2, 117.0, 117.9], "iao_charge": -0.6, "iao_charge_in_the_clean_stack": -1.07}, {"atom": "C22", "bonds_angstrom": {"C252": 1.496, "Si17": 1.914, "Si35": 1.979, "Si21": 2.037}, "bond_angles_degrees": [100.9, 103.0, 104.9, 107.0, 110.4, 128.7], "iao_charge": -0.74, "iao_charge_in_the_clean_stack": -1.1}], "new_bonds_angstrom": {"Si3–O226": 1.87, "Si3–C252": 1.83, "N4–C252": 1.33, "C22–C252": 1.5}, "broken_bonds_angstrom": {"Si3–N4": 2.58, "Si3–C22": 2.93}, "largest_move_of_a_host_atom_angstrom": {"within 5 Å": 1.34, "beyond": 0.41}, "localised_orbitals": [{"eV": 1.58, "spin": "both", "filling": 0.0, "share_on_the_near_atoms": 0.85, "largest_shares": {"C252": 0.35, "N4": 0.17, "C22": 0.06}}], "included_correction_for_periodic_images_eV": 0.36, "near_atoms_angstrom": {"C22": [0.01, 0.31, -0.23], "Si21": [0.02, -1.73, -0.2], "C252": [0.71, 1.23, -1.18], "Si35": [0.88, 0.79, 1.48], "Si17": [-1.84, 0.79, -0.07], "C40": [-0.89, -2.34, 1.36], "N4": [0.81, 2.55, -1.1], "C54": [-0.02, 0.12, 2.96], "C28": [1.76, -2.4, -0.1], "C42": [2.65, 0.1, 1.4], "C34": [-2.67, 0.11, 1.45], "Si3": [1.8, 0.64, -2.52], "C36": [0.88, 2.67, 1.54], "C18": [-1.83, 2.66, -0.02], "Si25": [-0.13, 3.35, 0.14], "N10": [2.95, -0.16, -1.62], "O213": [0.78, -0.2, -3.41], "Si13": [2.47, 3.23, -1.48], "O226": [2.56, 2.3, -2.97]}}, "change of HSE06's formation energy in a cell of twice the area, eV": 0.1, "higher_forms_without_the_electronic_search": {"r²SCAN": [{"eV_higher": 0.11, "net_spin_moment_mu_B": 0, "new_bonds_angstrom": {"Si3–O226": 1.88, "Si3–C252": 1.83, "N4–C252": 1.34, "C22–C252": 1.5}, "broken_bonds_angstrom": {"Si3–N4": 2.59, "Si3–C22": 2.93}}, {"eV_higher": 0.43, "net_spin_moment_mu_B": 0, "new_bonds_angstrom": {"Si23–C252": 1.9, "C42–C252": 1.26, "Si55–C252": 1.89}, "broken_bonds_angstrom": {"Si23–C42": 2.66, "C42–Si55": 2.55}}, {"eV_higher": 0.5, "net_spin_moment_mu_B": 0, "new_bonds_angstrom": {"Si3–C252": 1.93, "C22–C252": 1.26, "Si35–C252": 1.85}, "broken_bonds_angstrom": {"Si3–C22": 2.61, "C22–Si35": 2.74}}, {"eV_higher": 0.72, "net_spin_moment_mu_B": 0, "new_bonds_angstrom": {"Si21–C252": 1.93, "C22–C252": 1.27, "Si35–C252": 1.9}, "broken_bonds_angstrom": {"Si21–C22": 2.62, "C22–Si35": 2.73}}, {"eV_higher": 1.26, "net_spin_moment_mu_B": 0, "new_bonds_angstrom": {"Si21–C26": 2.08, "Si21–C252": 1.75, "C22–C252": 1.47, "C28–C252": 1.46}, "broken_bonds_angstrom": {"Si21–C22": 2.85, "Si21–C28": 2.41}}]}}, {"charge": "+1", "formation_energy_eV": {"HSE06": 3.2, "HISS": 3.02, "r²SCAN": 3.5}, "in_HSE06": {"net_spin_moment_mu_B": 1, "atoms": [{"atom": "C252", "bonds_angstrom": {"Si17": 1.848, "Si3": 1.871, "Si21": 1.916, "Si35": 1.917}, "bond_angles_degrees": [104.6, 105.8, 109.3, 110.3, 113.1, 113.2], "iao_charge": -1.09}, {"atom": "N2", "bonds_angstrom": {"C22": 1.219, "Si1": 1.756}, "bond_angles_degrees": [125.9], "iao_charge": -0.31, "iao_charge_in_the_clean_stack": -1.07}, {"atom": "Si11", "bonds_angstrom": {"O210": 1.603, "N12": 1.716, "C30": 1.887, "C22": 1.918}, "bond_angles_degrees": [98.4, 102.5, 107.3, 114.2, 115.4, 116.0], "iao_charge": 1.43, "iao_charge_in_the_clean_stack": 1.48}, {"atom": "Si17", "bonds_angstrom": {"C18": 1.846, "C252": 1.848, "C34": 1.857, "C22": 1.955}, "bond_angles_degrees": [100.9, 103.5, 111.4, 113.1, 113.5, 113.6], "iao_charge": 1.06, "iao_charge_in_the_clean_stack": 1.17}, {"atom": "Si3", "bonds_angstrom": {"O213": 1.638, "N10": 1.755, "N4": 1.755, "C252": 1.871}, "bond_angles_degrees": [102.0, 106.1, 107.1, 108.2, 110.7, 121.8], "iao_charge": 1.48, "iao_charge_in_the_clean_stack": 1.47}, {"atom": "C22", "bonds_angstrom": {"N2": 1.219, "Si11": 1.918, "Si17": 1.955}, "bond_angles_degrees": [110.6, 118.9, 127.2], "iao_charge": -0.22, "iao_charge_in_the_clean_stack": -1.1}, {"atom": "Si21", "bonds_angstrom": {"C28": 1.858, "C40": 1.862, "C252": 1.916, "C8": 1.965}, "bond_angles_degrees": [106.0, 107.7, 108.0, 109.6, 112.3, 113.1], "iao_charge": 1.06, "iao_charge_in_the_clean_stack": 1.05}, {"atom": "Si35", "bonds_angstrom": {"C54": 1.867, "C42": 1.882, "C36": 1.895, "C252": 1.917}, "bond_angles_degrees": [108.1, 108.3, 109.8, 109.9, 109.9, 110.9], "iao_charge": 1.05, "iao_charge_in_the_clean_stack": 1.05}], "new_bonds_angstrom": {"N2–C22": 1.22, "Si3–C252": 1.87, "Si11–C22": 1.92, "Si17–C252": 1.85, "Si21–C252": 1.92, "Si35–C252": 1.92}, "broken_bonds_angstrom": {"N2–Si11": 2.61, "N2–Si17": 2.86, "Si3–C22": 3.81, "Si21–C22": 3.85, "C22–Si35": 4.81}, "largest_move_of_a_host_atom_angstrom": {"within 5 Å": 3.16, "beyond": 0.93}, "hirshfeld_spins": {"N2": 0.47, "C22": 0.14, "Si17": 0.08, "Si11": 0.08}, "hyperfine_couplings_MHz": [{"atom": "Si11", "isotope": "Si-29", "isotropic": -123.1, "principal_values": [-153.5, -108.2, -107.7]}, {"atom": "Si17", "isotope": "Si-29", "isotropic": -81.0, "principal_values": [-116.4, -63.4, -63.2]}, {"atom": "N2", "isotope": "N-14", "isotropic": 31.8, "principal_values": [1.6, 5.7, 88.2]}, {"atom": "C22", "isotope": "C-13", "isotropic": -39.4, "principal_values": [-63.8, -47.6, -6.7]}], "localised_orbitals": [{"eV": 1.49, "spin": "down", "filling": 0.0, "share_on_the_near_atoms": 0.31, "largest_shares": {"N2": 0.41, "C22": 0.16, "Si17": 0.09, "Si11": 0.07}}], "included_correction_for_periodic_images_eV": 0.08, "near_atoms_angstrom": {"C252": [-0.07, 0.03, -0.05], "Si35": [0.85, 0.67, 1.5], "Si3": [0.94, 0.67, -1.49], "Si21": [-0.07, -1.88, -0.08], "Si17": [-1.77, 0.76, 0.03], "O213": [0.23, -0.08, -2.77], "N10": [2.56, 0.01, -1.37], "N4": [0.97, 2.42, -1.36], "C28": [1.7, -2.45, -0.04], "C54": [-0.06, 0.04, 3.01], "C42": [2.63, 0.07, 1.49], "C40": [-0.96, -2.49, 1.44], "C36": [0.86, 2.57, 1.5], "C34": [-2.74, 0.05, 1.44], "Si25": [0.01, 3.15, -0.05], "C18": [-1.78, 2.6, -0.03], "C8": [-0.83, -2.63, -1.74], "C22": [-2.86, 0.33, -1.54], "N2": [-2.73, -0.62, -2.29], "Si1": [-2.67, -2.31, -1.82], "Si11": [-4.65, 1.03, -1.64], "C30": [5.27, 0.11, -0.17], "N12": [-4.4, 2.7, -1.37], "O210": [-5.23, 0.63, -3.08]}}, "change of HSE06's formation energy in a cell of twice the area, eV": -0.02, "higher_forms_without_the_electronic_search": {"HSE06": [{"eV_higher": 0.08, "net_spin_moment_mu_B": 1, "new_bonds_angstrom": {"Si1–C22": 1.92, "N2–C22": 1.22, "Si3–C252": 1.87, "Si17–C252": 1.83, "Si21–C252": 1.91, "Si35–C252": 1.88}, "broken_bonds_angstrom": {"Si1–N2": 2.58, "N2–Si17": 2.8, "Si3–C22": 3.52, "Si21–C22": 3.3, "C22–Si35": 4.58}}], "r²SCAN": [{"eV_higher": 0.09, "net_spin_moment_mu_B": 1, "new_bonds_angstrom": {"Si1–C22": 1.92, "N2–C22": 1.22, "Si3–C252": 1.87, "Si17–C252": 1.83, "Si21–C252": 1.91, "Si35–C252": 1.89}, "broken_bonds_angstrom": {"Si1–N2": 2.59, "N2–Si17": 2.8, "Si3–C22": 3.52, "Si21–C22": 3.3, "C22–Si35": 4.59}}, {"eV_higher": 1.39, "net_spin_moment_mu_B": 1, "new_bonds_angstrom": {"Si3–C252": 1.85, "C22–C252": 1.31, "Si35–C252": 1.81}, "broken_bonds_angstrom": {"Si3–C22": 2.6, "C22–Si35": 2.72}}, {"eV_higher": 1.44, "net_spin_moment_mu_B": 1, "new_bonds_angstrom": {"Si3–O226": 1.94, "Si3–C252": 1.77, "N4–C252": 1.42, "C22–C252": 1.56}, "broken_bonds_angstrom": {"Si3–N4": 2.6, "Si3–C22": 2.91}}, {"eV_higher": 1.48, "net_spin_moment_mu_B": 1, "new_bonds_angstrom": {"Si35–C252": 1.83, "Si41–C252": 1.83, "C42–C252": 1.31}, "broken_bonds_angstrom": {"Si35–C42": 2.62, "Si41–C42": 2.65}}, {"eV_higher": 1.53, "net_spin_moment_mu_B": 1, "new_bonds_angstrom": {"Si21–C252": 1.85, "C22–C252": 1.32, "Si35–C252": 1.84}, "broken_bonds_angstrom": {"Si21–C22": 2.61, "C22–Si35": 2.71}}, {"eV_higher": 2.43, "net_spin_moment_mu_B": 1, "new_bonds_angstrom": {"Si21–C26": 2.23, "Si21–C252": 1.71, "C22–C252": 1.5, "C28–C252": 1.53}, "broken_bonds_angstrom": {"Si21–C22": 2.82, "Si21–C28": 2.39}}, {"eV_higher": 2.64, "net_spin_moment_mu_B": 1, "new_bonds_angstrom": {"N10–C252": 1.56, "Si23–C252": 2.03, "Si35–C252": 1.77, "C42–C252": 1.41}, "broken_bonds_angstrom": {"Si35–C42": 2.77}}]}}, {"charge": "0", "formation_energy_eV": {"HSE06": 4.29, "HISS": 4.35, "r²SCAN": 4.3}, "in_HSE06": {"net_spin_moment_mu_B": 0, "atoms": [{"atom": "C252", "bonds_angstrom": {"Si17": 1.856, "Si3": 1.861, "Si35": 1.875, "Si21": 1.912}, "bond_angles_degrees": [106.0, 108.9, 108.9, 110.5, 110.7, 111.8], "iao_charge": -1.1}, {"atom": "Si1", "bonds_angstrom": {"H164": 1.465, "C22": 1.842, "C8": 1.868, "C20": 1.911}, "bond_angles_degrees": [99.5, 108.2, 109.3, 110.0, 112.4, 116.5], "iao_charge": 0.94, "iao_charge_in_the_clean_stack": 1.02}, {"atom": "N2", "bonds_angstrom": {"C22": 1.267, "Si11": 1.675}, "bond_angles_degrees": [124.5], "iao_charge": -0.58, "iao_charge_in_the_clean_stack": -1.07}, {"atom": "Si17", "bonds_angstrom": {"C252": 1.856, "C18": 1.874, "C34": 1.88, "C22": 1.881}, "bond_angles_degrees": [102.0, 104.5, 110.1, 110.8, 112.1, 116.9], "iao_charge": 1.0, "iao_charge_in_the_clean_stack": 1.17}, {"atom": "Si3", "bonds_angstrom": {"O213": 1.641, "N10": 1.747, "N4": 1.756, "C252": 1.861}, "bond_angles_degrees": [103.0, 106.4, 107.0, 107.7, 111.0, 120.7], "iao_charge": 1.48, "iao_charge_in_the_clean_stack": 1.47}, {"atom": "C22", "bonds_angstrom": {"N2": 1.267, "Si1": 1.842, "Si17": 1.881}, "bond_angles_degrees": [99.4, 123.7, 131.1], "iao_charge": -0.32, "iao_charge_in_the_clean_stack": -1.1}, {"atom": "Si21", "bonds_angstrom": {"C28": 1.848, "C40": 1.869, "C252": 1.912, "C8": 1.951}, "bond_angles_degrees": [105.2, 107.4, 107.5, 110.5, 111.5, 114.7], "iao_charge": 1.05, "iao_charge_in_the_clean_stack": 1.05}, {"atom": "Si35", "bonds_angstrom": {"C54": 1.87, "C252": 1.875, "C42": 1.875, "C36": 1.897}, "bond_angles_degrees": [107.9, 108.6, 109.5, 109.8, 109.9, 111.2], "iao_charge": 1.05, "iao_charge_in_the_clean_stack": 1.05}], "new_bonds_angstrom": {"Si1–C22": 1.84, "N2–C22": 1.27, "Si3–C252": 1.86, "Si17–C252": 1.86, "Si21–C252": 1.91, "Si35–C252": 1.87}, "broken_bonds_angstrom": {"Si1–N2": 2.4, "N2–Si17": 2.88, "Si3–C22": 3.55, "Si21–C22": 3.32, "C22–Si35": 4.6}, "largest_move_of_a_host_atom_angstrom": {"within 5 Å": 2.83, "beyond": 0.86}, "localised_orbitals": [{"eV": 0.65, "spin": "both", "filling": 1.0, "share_on_the_near_atoms": 0.32, "largest_shares": {"N2": 0.38, "C22": 0.18, "Si1": 0.07, "Si17": 0.07}}], "included_correction_for_periodic_images_eV": 0.0, "near_atoms_angstrom": {"C252": [0.0, 0.0, 0.0], "Si17": [-1.73, 0.66, -0.02], "Si3": [0.96, 0.64, -1.46], "Si35": [0.88, 0.65, 1.52], "Si21": [-0.01, -1.91, -0.06], "O213": [0.24, -0.11, -2.73], "N10": [2.57, -0.02, -1.35], "C22": [-2.48, -0.22, -1.5], "N4": [0.98, 2.4, -1.35], "C54": [-0.03, 0.02, 3.03], "C28": [1.75, -2.48, -0.02], "C40": [-0.93, -2.51, 1.46], "C42": [2.66, 0.05, 1.51], "C34": [-2.71, 0.02, 1.46], "C36": [0.88, 2.54, 1.51], "C18": [-1.77, 2.54, -0.05], "Si25": [0.02, 3.11, -0.04], "C8": [-0.75, -2.67, -1.69], "Si1": [-2.51, -2.06, -1.68], "N2": [-3.46, 0.08, -2.24], "C20": [-3.56, -2.51, -0.14], "H164": [-3.24, -2.43, -2.89], "Si11": [-4.77, 1.01, -1.75]}}, "change of HSE06's formation energy in a cell of twice the area, eV": 0.0, "higher_forms_without_the_electronic_search": {"r²SCAN": [{"eV_higher": 1.75, "net_spin_moment_mu_B": 2, "new_bonds_angstrom": {"Si3–C252": 1.79, "C22–C252": 1.37, "Si35–C252": 1.77}, "broken_bonds_angstrom": {"Si3–C22": 2.58, "C22–Si35": 2.72}}, {"eV_higher": 1.98, "net_spin_moment_mu_B": 0, "new_bonds_angstrom": {"Si3–C252": 1.85, "C22–C252": 1.36, "Si25–C252": 2.06, "Si35–C252": 1.8}, "broken_bonds_angstrom": {"Si3–C22": 2.49, "C22–Si35": 2.67}}, {"eV_higher": 2.2, "net_spin_moment_mu_B": 0, "new_bonds_angstrom": {"Si21–C252": 1.8, "C22–C252": 1.36, "Si35–C252": 1.8}, "broken_bonds_angstrom": {"Si21–C22": 2.63, "C22–Si35": 2.67}}, {"eV_higher": 2.29, "net_spin_moment_mu_B": 0, "new_bonds_angstrom": {"Si35–C252": 1.78, "C36–C252": 1.35, "Si45–C252": 1.79}, "broken_bonds_angstrom": {"Si35–C36": 2.57, "C36–Si45": 2.59}}, {"eV_higher": 2.37, "net_spin_moment_mu_B": 0, "new_bonds_angstrom": {"Si21–C252": 1.92, "C22–C252": 1.38, "Si35–C252": 1.72}, "broken_bonds_angstrom": {"C22–Si35": 2.89}}, {"eV_higher": 2.59, "net_spin_moment_mu_B": 0, "new_bonds_angstrom": {"Si3–C252": 1.73, "N4–C252": 1.48, "C22–C252": 1.62}, "broken_bonds_angstrom": {"Si3–N4": 2.65, "Si3–C22": 2.75}}, {"eV_higher": 2.88, "net_spin_moment_mu_B": 0, "new_bonds_angstrom": {"Si21–C252": 1.7, "C22–C252": 1.52, "C28–C252": 1.76, "Si176–C252": 2.22}, "broken_bonds_angstrom": {"Si21–C22": 2.75}}, {"eV_higher": 3.3, "net_spin_moment_mu_B": 0, "new_bonds_angstrom": {"N10–C252": 1.65, "Si35–C252": 1.75, "Si41–C252": 2.0, "C42–C252": 1.47}, "broken_bonds_angstrom": {"Si35–C42": 2.8}}]}}, {"charge": "−1", "formation_energy_eV": {"HSE06": 7.34, "HISS": 7.79, "r²SCAN": 6.82}, "in_HSE06": {"net_spin_moment_mu_B": 1, "atoms": [{"atom": "C252", "bonds_angstrom": {"Si3": 1.861, "Si35": 1.88, "Si17": 1.884, "Si21": 1.902}, "bond_angles_degrees": [105.0, 109.2, 110.0, 110.2, 110.7, 111.6], "iao_charge": -1.1}, {"atom": "C22", "bonds_angstrom": {"N2": 1.355, "Si11": 1.794, "Si17": 1.818}, "bond_angles_degrees": [95.7, 118.1, 136.9], "iao_charge": -0.6, "iao_charge_in_the_clean_stack": -1.1}, {"atom": "N2", "bonds_angstrom": {"C22": 1.355, "Si1": 1.651}, "bond_angles_degrees": [117.7], "iao_charge": -0.74, "iao_charge_in_the_clean_stack": -1.07}, {"atom": "Si11", "bonds_angstrom": {"O210": 1.634, "N12": 1.767, "C22": 1.794, "C30": 1.938}, "bond_angles_degrees": [105.3, 106.5, 107.4, 110.5, 110.8, 116.3], "iao_charge": 1.4, "iao_charge_in_the_clean_stack": 1.48}, {"atom": "Si17", "bonds_angstrom": {"C22": 1.818, "C252": 1.884, "C18": 1.884, "C34": 1.911}, "bond_angles_degrees": [102.4, 107.3, 108.4, 109.6, 110.7, 118.1], "iao_charge": 1.0, "iao_charge_in_the_clean_stack": 1.17}, {"atom": "Si3", "bonds_angstrom": {"O213": 1.635, "N10": 1.759, "N4": 1.761, "C252": 1.861}, "bond_angles_degrees": [103.8, 105.7, 107.7, 108.0, 110.4, 120.5], "iao_charge": 1.47, "iao_charge_in_the_clean_stack": 1.47}, {"atom": "Si21", "bonds_angstrom": {"C28": 1.867, "C40": 1.873, "C252": 1.902, "C8": 1.934}, "bond_angles_degrees": [106.9, 107.3, 108.0, 108.8, 111.9, 113.7], "iao_charge": 1.05, "iao_charge_in_the_clean_stack": 1.05}, {"atom": "Si35", "bonds_angstrom": {"C54": 1.878, "C252": 1.88, "C42": 1.884, "C36": 1.9}, "bond_angles_degrees": [107.9, 108.5, 109.2, 110.3, 110.4, 110.6], "iao_charge": 1.05, "iao_charge_in_the_clean_stack": 1.05}], "new_bonds_angstrom": {"N2–C22": 1.35, "Si3–C252": 1.86, "Si11–C22": 1.79, "Si17–C252": 1.88, "Si21–C252": 1.9, "Si35–C252": 1.88}, "broken_bonds_angstrom": {"N2–Si11": 2.35, "N2–Si17": 2.96, "Si3–C22": 3.74, "Si21–C22": 3.84, "C22–Si35": 4.78}, "largest_move_of_a_host_atom_angstrom": {"within 5 Å": 3.14, "beyond": 1.15}, "hirshfeld_spins": {"C22": 0.34, "N2": 0.25, "Si17": 0.08, "Si1": 0.05}, "hyperfine_couplings_MHz": [{"atom": "C22", "isotope": "C-13", "isotropic": 70.9, "principal_values": [33.1, 33.8, 145.8]}, {"atom": "Si1", "isotope": "Si-29", "isotropic": -64.9, "principal_values": [-77.4, -59.1, -58.0]}, {"atom": "C34", "isotope": "C-13", "isotropic": 46.8, "principal_values": [44.2, 44.5, 51.6]}, {"atom": "N2", "isotope": "N-14", "isotropic": 23.6, "principal_values": [10.1, 10.8, 49.9]}], "localised_orbitals": [{"eV": 1.55, "spin": "up", "filling": 1.0, "share_on_the_near_atoms": 0.3, "largest_shares": {"N2": 0.43, "C22": 0.17, "Si17": 0.07}}, {"eV": 1.75, "spin": "down", "filling": 1.0, "share_on_the_near_atoms": 0.29, "largest_shares": {"N2": 0.43, "C22": 0.17, "Si17": 0.07, "Si11": 0.07}}, {"eV": 2.72, "spin": "up", "filling": 1.0, "share_on_the_near_atoms": 0.48, "largest_shares": {"C22": 0.35, "N2": 0.26, "Si17": 0.06}}], "included_correction_for_periodic_images_eV": 0.07, "near_atoms_angstrom": {"C252": [-0.05, 0.01, -0.03], "Si35": [0.84, 0.65, 1.49], "Si3": [0.93, 0.65, -1.47], "Si21": [-0.07, -1.89, -0.08], "Si17": [-1.82, 0.68, -0.09], "O213": [0.24, -0.08, -2.76], "N10": [2.55, 0.0, -1.36], "N4": [0.97, 2.41, -1.35], "C28": [1.7, -2.46, -0.02], "C54": [-0.05, 0.03, 3.02], "C42": [2.63, 0.06, 1.5], "C40": [-0.96, -2.5, 1.45], "C36": [0.86, 2.55, 1.51], "C34": [-2.72, 0.03, 1.47], "C18": [-1.78, 2.56, -0.03], "Si25": [-0.01, 3.12, -0.05], "C8": [-0.84, -2.62, -1.7], "C22": [-2.8, 0.35, -1.58], "N2": [-3.01, -0.69, -2.42], "Si1": [-2.71, -2.21, -1.85], "Si11": [-4.49, 0.96, -1.64], "C30": [5.27, 0.09, -0.16], "N12": [-4.42, 2.71, -1.38], "O210": [-5.3, 0.73, -3.04]}}, "change of HSE06's formation energy in a cell of twice the area, eV": -0.04, "higher_forms_without_the_electronic_search": {"HSE06": [{"eV_higher": 0.12, "net_spin_moment_mu_B": 1, "new_bonds_angstrom": {"Si1–C22": 1.8, "N2–C22": 1.35, "Si3–C252": 1.86, "Si17–C252": 1.87, "Si21–C252": 1.9, "Si35–C252": 1.86}, "broken_bonds_angstrom": {"Si1–N2": 2.35, "N2–Si17": 2.9, "Si3–C22": 3.44, "Si21–C22": 3.31, "C22–Si35": 4.56}}], "r²SCAN": [{"eV_higher": 0.12, "net_spin_moment_mu_B": 1, "new_bonds_angstrom": {"Si1–C22": 1.81, "N2–C22": 1.35, "Si3–C252": 1.86, "Si17–C252": 1.87, "Si21–C252": 1.9, "Si35–C252": 1.87}, "broken_bonds_angstrom": {"Si1–N2": 2.37, "N2–Si17": 2.91, "Si3–C22": 3.44, "Si21–C22": 3.32, "C22–Si35": 4.57}}, {"eV_higher": 1.11, "net_spin_moment_mu_B": 1, "new_bonds_angstrom": {"Si23–C252": 1.74, "C42–C252": 1.43, "Si45–C252": 1.93}, "broken_bonds_angstrom": {"Si23–C42": 2.86}}, {"eV_higher": 1.3, "net_spin_moment_mu_B": 1, "new_bonds_angstrom": {"Si3–C252": 1.78, "C22–C252": 1.43, "Si25–C252": 2.01, "Si35–C252": 1.77}, "broken_bonds_angstrom": {"Si3–C22": 2.54, "C22–Si35": 2.66}}, {"eV_higher": 1.63, "net_spin_moment_mu_B": 1, "new_bonds_angstrom": {"C22–C252": 1.43, "Si25–C252": 1.96, "Si35–C252": 1.72}, "broken_bonds_angstrom": {"C22–Si35": 2.91}}, {"eV_higher": 1.7, "net_spin_moment_mu_B": 1, "new_bonds_angstrom": {"Si1–C22": 2.01, "Si3–C252": 1.84, "Si21–C252": 1.85, "C22–C252": 1.44, "Si35–C252": 1.86}, "broken_bonds_angstrom": {"Si3–C22": 2.6, "C22–Si35": 2.93}}, {"eV_higher": 2.12, "net_spin_moment_mu_B": 1, "new_bonds_angstrom": {"Si35–C252": 1.7, "C36–C252": 1.42, "Si45–C252": 1.8}, "broken_bonds_angstrom": {"Si35–C36": 2.88}}, {"eV_higher": 3.26, "net_spin_moment_mu_B": 1, "new_bonds_angstrom": {"C22–C252": 1.57, "Si35–Si55": 2.62, "Si35–C252": 1.71, "Si41–C252": 2.21, "C42–C252": 1.68}, "broken_bonds_angstrom": {"C22–Si35": 2.7}}]}}], "to_add_to_HSE06's_formation_energies_eV": {"with C from 4H-SiC that is in equilibrium with the element Si": 0.55}, "HSE06's levels beyond that range, without the electronic search, eV": {"−1/−2": 3.77}, "charges_tried_and_not_held": {"r²SCAN": {"+4": "a hole lay in the stack's own filled states, wholly or in part", "+3": "a hole lay in the stack's own filled states, wholly or in part"}}, "agreement_of_the_functionals": {"values_of_U_of_one_sign": "2 of 2", "formation_energies_of_one_sign": "4 of 4"}, "run_times": ["r²SCAN relaxation in our DFT code, 60 runs (251 to 252 atoms): 35 to 587 s each on 16 vCPUs (AMD EPYC, AMD EPYC 9755, Intel Xeon, Intel Xeon 6975P-C).", "search of the defect's forms with the learned potential PET-MAD, 2 runs (252 atoms): 581 to 700 s each on 16 vCPUs (AMD EPYC).", "r²SCAN single point with a search for lower states in our DFT code, 9 runs (251 to 252 atoms): 76 to 792 s each on 16 vCPUs (AMD EPYC, AMD EPYC 9755, Intel Xeon).", "r²SCAN rough single points on the proposed forms in our DFT code, 8 runs (252 atoms): 52 to 139 s each on 16 vCPUs (AMD EPYC, Intel Xeon).", "r²SCAN relaxation in our DFT code, 2 runs (251 to 252 atoms): 13 to 17 s each on one H100.", "relaxations with a learned potential, and not DFT, 9 runs (252 atoms): 5 to 18 s each on one shared H100.", "HSE06 relaxation in our DFT code, 9 runs (251 to 252 atoms): 246 to 2,174 s each on 16 vCPUs (AMD EPYC, Intel Xeon).", "HSE06 single point with a search for lower states in our DFT code (251 atoms): 25 s on one H200.", "HSE06 single point with a search for lower states in our DFT code, 9 runs (252 atoms): 30 to 34 s each on one H100.", "HISS single point with a search for lower states in our DFT code, 4 runs (252 atoms): 43 to 77 s each on one H100.", "HISS single point with a search for lower states in our DFT code (251 atoms): 45 s on one H200.", "TASK single point with a search for lower states in our DFT code, 4 runs (252 atoms): 13 to 16 s each on one H100.", "TASK single point with a search for lower states in our DFT code (251 atoms): 71 s on 16 vCPUs (AMD EPYC).", "HSE06 relaxation in our DFT code (502 atoms): 31 s on one H200.", "HSE06 relaxation in our DFT code, 4 runs (503 atoms): 31 to 61 s each on one H100."]}